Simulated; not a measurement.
{"formula": "Ba9In3O2", "space_group": "P-3m1", "property": "plasma frequency and Fermi velocity", "method": {"name": "r²SCAN", "program": "The DFT code and BoltzTraP2 26.3.1", "known_error": "In our tests on 28 metals, its plasma frequencies missed the measured ones by 13% in the median and were mostly too high, most of all in the magnets Fe and FeSn, at 1.7 and 2.6 times the measured."}, "notes": ["BoltzTraP2 interpolated the bands from 885 irreducible k-points. The sums over the Fermi surface are at 300 K, without spin–orbit coupling. The plasma frequency is Drude's, unscreened. All electrons are taken to have one mean free path λ, which isn't calculated. Correlations that make electrons heavier are left out.", "These are the figures of the magnetic order that is given, and can change much with that order.", "The remaining notes are on the crystal's structure and ground state.", "r²SCAN can give a metal moments that are too large, or that the real one lacks, and can choose the wrong order."], "structure": {"cell": {"a": 7.89, "c": 9.676}, "sites": [["Ba", "3e", 0.5, 0, 0], ["Ba", "6i", 0.1735, 0.8265, 0.3231], ["In", "1a", 0, 0, 0], ["In", "2d", "1/3", "2/3", 0.6642], ["O", "2d", "1/3", "2/3", 0.1674]], "relaxed_in": "r²SCAN", "starting_structure": "a calculated one from the Alexandria database"}, "values": {"plasma_frequency_eV": 2.1, "rms_fermi_velocity_1e5_m_per_s": 2.52, "resistivity_times_mean_free_path_1e-16_ohm_m2": 30.7, "lowest_plasma_frequency_eV": 2.0, "highest_plasma_frequency_eV": 2.14, "resistivity_times_mean_free_path_along_best_axis_1e-16_ohm_m2": 29.5, "resistivity_times_mean_free_path_along_worst_axis_1e-16_ohm_m2": 33.6, "spin_polarisation_of_current_percent": -37}, "ground_state": {"method": "r²SCAN", "program": "dft", "energy_above_hull_meV_per_atom": 33, "magnetic_order": "ferromagnetic"}, "notes_on_the_results": {"notes": ["The plasma frequency is 2.14 eV in the ab plane and 2.00 along c, with a root mean square of 2.10.", "The resistivity times λ is 29.5 × 10⁻¹⁶ Ω m² in the ab plane and 33.6 along c, with a harmonic mean of 30.7.", "The mean plasma frequency is 1.17 eV for the majority spin and 1.74 eV for the minority spin, which add in squares. In these sums the two spins have 0.28 and 0.71 states per eV and atom, with root-mean-square velocities of 2.66 and 2.47 × 10⁵ m/s. With one relaxation time, the current's spin polarisation is 37%, in favour of the minority spin."]}, "run_times": {"this_property": ["r²SCAN single point with band energies, 9 runs (14 atoms, 240 k-points, spin-polarised): from 43 s (bands at 24 k-points) to 2.4 min (bands at 885 k-points) on 16 vCPUs (AMD EPYC), summing to 12 min.", "BoltzTraP2, band interpolation and Boltzmann transport, 5 runs (14 atoms, 21 bands): from 3 s (24 irreducible k-points) to 9 s (885 irreducible k-points) on 4 vCPUs (AMD EPYC), summing to 23 s.", "Together these used 3.3 vCPU-hours."]}}